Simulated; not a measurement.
{"material": "amorphous Al₇₇B₁₅Na₈ oxide", "family": "silicate glasses and oxynitrides", "design": {"base": "Al", "second": "B", "second_percent": 15, "third": "Na", "third_percent": 8, "fourth": null, "fourth_percent": 0, "nitrogen": 0}, "nominal_atomic_percent": {"Al": 31.82, "B": 6.2, "Na": 3.31, "O": 58.68}, "method": "One cell of this glass, which learned potentials quenched from the melt and DFT then relaxed. One cell's values scatter about the glass's. Springs kept the hot anions from pairing. So fast a quench leaves more disorder than a real glass has, and the composition may really crystallise or unmix. VASP then calculated the cells in r²SCAN+rVV10 at one k-point, without spin. A cell counts as relaxed if no force is over 0.15 eV/Å. A learned potential proposes how the ions follow a strain or a field, and directions in which it slides are pinned. That can leave one cell's modulus a fifth too high. The moduli are Voigt's averages, an upper bound. Neighbours are counted within 1.32 times the cation's usual distance to its three nearest anions, and their means are over the cations. The mean bond length averages each kind of bond's median. The formation energy is from the elements' crystals and molecules, whose runs had their own cutoff and k-meshes, with no correction. The electrons' responses are plain r²SCAN's. The spectrum is of independent electrons on a finer mesh, with the empty bands raised by HSE06's shift. Tauc's line is fitted where α is 30,000 to 200,000 per cm, and no gap is given where it ends well below the cells' lowest transitions. The index is at 633 nm, from ε∞ in a finite field, with that spectrum's dispersion.", "check_against_measurements": {"summary": "Against measurements on dense films and bulk glasses of oxides and oxynitrides, this method's mean error, and its root-mean-square error in a change, were: density 1% low and 5% (45 cases); Young's modulus 18% low and 21% (29 cases); index 1% high and 3% (34 cases); dielectric constant κ 3% low and 37% (76 cases); Tauc gap 13% low and 23% (31 cases, and 1 with no value). Over amorphous materials of all sorts, they were 1% high and 2% for 50 bond lengths, and 1% high and 13% for 53 coordination numbers. No formation energy or thermal conductivity was compared.", "properties": {"density": {"bar": "met", "least_change_taken_as_resolved": "12%"}, "Young's modulus": {"bar": "missed, with an error in a change of 21% (23% among films), against a bar of 11% and 64% for predicting no change", "least_change_taken_as_resolved": "26%"}, "refractive index": {"bar": "missed, with an error in a change of 4.1% among films, against a bar of 3.5% and 19% for predicting no change", "least_change_taken_as_resolved": "7%"}, "dielectric constant κ": {"bar": "missed, with an error in a change of 37% (45% among films), against a bar of 15% and 90% for predicting no change", "least_change_taken_as_resolved": "57%"}, "Tauc gap": {"bar": "missed, with an error in a change of 23%, against a bar of 9% and 39% for predicting no change", "least_change_taken_as_resolved": "26%"}, "mean bond length": {"bar": "missed, with an error in a change of 2.7% among films, against a bar of 2% and 22% for predicting no change", "least_change_taken_as_resolved": "4%"}, "mean coordination number": {"bar": "missed, with an error in a change of 13% (15% among films), against a bar of 10% and 69% for predicting no change", "least_change_taken_as_resolved": "17%"}}}, "atoms_in_the_cell": {"Al": 31, "B": 6, "Na": 3, "O": 57}, "density_g_per_cm3": 2.774, "youngs_modulus_gpa": 102.267, "mean_coordination": 4.3, "mean_bond_length_angstrom": 1.81, "formation_energy_ev_per_atom": -3.037, "static_dielectric_constant": 6.893, "refractive_index": 1.607, "tauc_gap_ev": 5.523, "bulk_modulus_gpa": 76.21, "shear_modulus_gpa": 40.062, "electronic_dielectric_constant": 2.545, "hse06_gap_between_levels_at_gamma_ev": 5.07, "failures": [], "structure_from_the_learned_potential": {"cubic_cell_side_angstrom": 10.418, "positions_angstrom": {"Al": [[2.359, 2.956, 7.985], [6.659, 8.541, 6.718], [3.986, 4.818, 6.459], [0.859, 5.085, 8.933], [5.3, 0.098, 5.168], [4.221, 0.622, 2.332], [9.156, 5.6, 3.619], [0.621, 0.957, 0.466], [4.101, 4.964, 9.637], [9.986, 2.355, 2.932], [6.896, 1.684, 3.859], [10.121, 10.344, 8.043], [0.797, 8.265, 9.838], [5.4, 9.988, 9.043], [4.44, 8.251, 0.821], [6.063, 4.839, 3.891], [9.61, 2.461, 8.215], [1.196, 9.081, 5.624], [8.385, 4.731, 7.987], [6.849, 6.115, 1.786], [3.552, 6.059, 1.844], [5.877, 3.462, 1.459], [3.079, 0.439, 9.907], [8.072, 1.155, 1.192], [9.055, 4.003, 0.572], [2.054, 7.182, 7.111], [2.92, 10.296, 7.247], [2.756, 2.793, 1.716], [7.147, 1.28, 7.253], [9.551, 7.431, 7.362], [1.03, 4.685, 1.814]], "B": [[9.326, 3.657, 5.514], [1.416, 0.082, 3.124], [5.857, 6.238, 7.878], [0.476, 7.162, 2.176], [5.811, 2.298, 9.666], [7.131, 8.847, 0.667]], "Na": [[8.042, 8.449, 3.934], [2.393, 2.117, 4.972], [4.189, 7.465, 4.882]], "O": [[9.543, 2.236, 1.046], [2.734, 5.944, 6.222], [0.991, 10.361, 6.824], [1.575, 6.943, 8.838], [2.66, 0.668, 3.143], [4.937, 1.145, 9.721], [5.955, 8.925, 5.189], [2.846, 4.506, 1.317], [5.139, 3.597, 10.173], [4.158, 7.607, 2.431], [10.237, 1.15, 9.314], [4.403, 2.37, 2.033], [3.847, 0.529, 5.92], [7.937, 9.923, 0.666], [9.893, 7.088, 3.106], [5.948, 8.823, 10.31], [5.175, 5.164, 5.251], [3.891, 9.938, 0.997], [2.759, 8.65, 6.401], [4.111, 6.546, 0.143], [2.212, 1.756, 0.45], [0.494, 7.614, 6.273], [7.266, 7.751, 1.455], [1.605, 6.303, 2.375], [6.625, 1.329, 5.56], [0.34, 7.794, 1.009], [0.442, 0.632, 2.291], [9.382, 4.972, 5.19], [0.652, 3.438, 7.954], [7.434, 4.716, 0.952], [3.306, 3.263, 6.583], [7.108, 5.822, 8.084], [8.694, 3.435, 6.768], [1.469, 9.863, 10.179], [6.541, 3.28, 3.28], [8.874, 0.985, 7.364], [1.317, 3.113, 2.714], [6.522, 2.355, 8.464], [3.742, 9.541, 8.737], [9.772, 5.833, 8.106], [2.567, 4.397, 9.049], [8.743, 3.601, 9.28], [5.55, 7.5, 7.555], [9.654, 4.374, 2.426], [8.263, 8.048, 6.432], [2.601, 1.283, 8.355], [9.753, 2.644, 4.71], [5.58, 0.497, 3.424], [4.806, 5.322, 8.028], [0.258, 4.793, 0.197], [6.501, 10.062, 7.699], [6.752, 2.116, 0.598], [8.313, 1.27, 2.952], [1.056, 9.53, 3.988], [7.408, 5.952, 3.486], [5.269, 5.208, 2.239], [9.907, 8.687, 8.645]]}}, "structure_relaxed_by_dft": {"cubic_cell_side_angstrom": 10.405, "positions_angstrom": {"Al": [[2.347, 2.95, 7.966], [6.651, 8.536, 6.705], [3.988, 4.81, 6.456], [0.847, 5.073, 8.924], [5.289, 0.097, 5.146], [4.227, 0.621, 2.32], [9.151, 5.606, 3.63], [0.622, 0.95, 0.461], [4.073, 4.957, 9.646], [9.983, 2.353, 2.932], [6.896, 1.679, 3.85], [10.103, 10.322, 8.032], [0.804, 8.251, 9.826], [5.396, 9.973, 9.029], [4.425, 8.244, 0.816], [6.066, 4.839, 3.902], [9.586, 2.449, 8.211], [1.194, 9.054, 5.612], [8.354, 4.716, 7.988], [6.843, 6.113, 1.789], [3.544, 6.061, 1.864], [5.874, 3.464, 1.46], [3.077, 0.444, 9.889], [8.076, 1.157, 1.182], [9.044, 4.001, 0.581], [2.065, 7.158, 7.097], [2.921, 10.281, 7.227], [2.759, 2.791, 1.707], [7.132, 1.293, 7.234], [9.542, 7.409, 7.348], [1.033, 4.684, 1.819]], "B": [[9.317, 3.645, 5.516], [1.425, 0.073, 3.106], [5.832, 6.237, 7.88], [0.486, 7.17, 2.19], [5.802, 2.304, 9.654], [7.13, 8.838, 0.66]], "Na": [[8.002, 8.432, 3.93], [2.377, 2.125, 4.946], [4.187, 7.458, 4.877]], "O": [[9.541, 2.25, 1.053], [2.739, 5.932, 6.181], [0.983, 10.336, 6.813], [1.57, 6.926, 8.82], [2.666, 0.669, 3.121], [4.93, 1.143, 9.708], [5.949, 8.912, 5.173], [2.851, 4.506, 1.311], [5.128, 3.603, 10.166], [4.165, 7.612, 2.436], [10.203, 1.139, 9.311], [4.406, 2.37, 2.024], [3.83, 0.526, 5.887], [7.936, 9.918, 0.644], [9.892, 7.093, 3.125], [5.938, 8.811, 10.295], [5.21, 5.169, 5.287], [3.881, 9.928, 0.986], [2.757, 8.633, 6.397], [4.094, 6.546, 0.15], [2.204, 1.763, 0.437], [0.5, 7.585, 6.266], [7.268, 7.744, 1.454], [1.622, 6.302, 2.389], [6.611, 1.33, 5.546], [0.355, 7.785, 1.012], [0.444, 0.624, 2.277], [9.367, 4.966, 5.197], [0.639, 3.423, 7.938], [7.425, 4.707, 0.964], [3.3, 3.257, 6.57], [7.083, 5.811, 8.097], [8.662, 3.421, 6.765], [1.472, 9.85, 10.155], [6.533, 3.279, 3.286], [8.852, 0.974, 7.356], [1.321, 3.109, 2.708], [6.504, 2.368, 8.44], [3.739, 9.53, 8.718], [9.748, 5.814, 8.097], [2.549, 4.384, 9.036], [8.732, 3.594, 9.28], [5.539, 7.504, 7.547], [9.645, 4.377, 2.436], [8.254, 8.036, 6.421], [2.597, 1.278, 8.333], [9.759, 2.633, 4.713], [5.589, 0.491, 3.405], [4.77, 5.329, 8.034], [0.255, 4.797, 0.204], [6.488, 10.059, 7.68], [6.749, 2.116, 0.593], [8.312, 1.273, 2.944], [1.077, 9.505, 3.975], [7.405, 5.953, 3.488], [5.262, 5.204, 2.254], [9.898, 8.664, 8.634]]}}, "run_times": ["melt and quench on the learned potential PET-MAD-S 1.6 (with VASP's single points, to correct its pressure), 6 runs (97 to 101 atoms): 4,922 to 10,491 s each on 4 vCPUs (AMD EPYC).", "r²SCAN+rVV10 relaxation in VASP, 6 runs (97 to 101 atoms): 291 to 474 s each on 16 vCPUs (AMD EPYC).", "r²SCAN response to a field in VASP, 4 runs (97 to 101 atoms): 482 to 1,374 s each on 16 vCPUs (AMD EPYC, Intel Xeon).", "r²SCAN+rVV10 force constants in VASP, 4 runs (97 to 101 atoms): 726 to 848 s each on 16 vCPUs (AMD EPYC, Intel Xeon).", "r²SCAN+rVV10 elastic constants in VASP, 6 runs (97 to 101 atoms): 511 to 1,483 s each on 16 vCPUs (AMD EPYC, Intel Xeon).", "HSE06 levels in VASP, 4 runs (97 to 101 atoms): 45 to 123 s each on 16 vCPUs (AMD EPYC, Intel Xeon).", "r²SCAN optical spectrum in VASP, 4 runs (97 to 101 atoms): 295 to 608 s each on 16 vCPUs (AMD EPYC, Intel Xeon)."]}